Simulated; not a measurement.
{"title": "Infrared bands before and after a step. Dissociative adsorption, on bare GaN(10-10): HfCl₄ dissociates at its bond to Cl", "sort": "dissociative adsorption", "process": "Steps of this sort occur in chemical vapour and atomic layer deposition. These molecules and this surface are one of many combinations that were calculated for comparison, and need not be a working process.", "equation": "HfCl₄ → HfCl₃* + Cl*", "notation": "A star marks what is bound to the surface.", "surface": "bare GaN(10-10)", "molecules": ["HfCl₄, hafnium tetrachloride"], "series": [{"series": "on several surfaces: HfCl₄ dissociates at its bond to Cl", "what_changes": "the surface", "here": "bare GaN(10-10)"}, {"series": "on bare GaN(10-10): MCl₄ dissociates at its bond to Cl", "what_changes": "the central atom M", "here": "Hf"}, {"series": "on bare GaN(10-10): HfL₄ dissociates at its bond to L", "what_changes": "the ligand L", "here": "Cl"}], "method": {"structures": "The slab was cut from the bulk crystal, with 4 bilayers and a bare, relaxed back. The lowest 2 are held. The cell has r²SCAN+rVV10's own lattice constants. A learned potential (or in a few steps a rule) proposed the step's product, and r²SCAN+rVV10 in our DFT code relaxed it and the surface before the step. Lower forms may exist. The periodic cell is 10.85 by 10.35 Å at 118°, with about 10 Å of vacuum along z. For this record each method relaxed all but the 48 held atoms again, in that same cell, by our quasi-Newton optimiser on VASP's forces, to 0.015 eV/Å unless a doubt says otherwise.", "dft": "Plane-wave PAW DFT in VASP 6.6.1, with a cutoff of 520 eV, the Γ point alone, Gaussian smearing of 0.01 eV, a dipole correction, and no spin unless a note says so. A value is r²SCAN+rVV10's unless it names another method.", "vibrations": "Each method's force constants are from central differences of its forces, at ±0.03 Å, or ±0.015 Å for an H on C, N, O, F or another H. Only the atoms whose positions are listed move: the added and the reacting groups, some other groups whose bond to H the step stretches, shortens or turns, and some of the atoms that hold them. The others are held in place, and atoms that a translation of the slab relates share their constants.", "bands": "A band gathers nearby modes with one assignment, and gives their summed intensity and their mean wavenumber, weighted by the intensities of r²SCAN+rVV10's modes. Another method's modes, and those with every moving H replaced by D, are matched by overlap, and left out where that is poor. Modes under 300 cm⁻¹ aren't given, nor the slab's own, nor most that are dark because like groups move out of phase. A band's coupling is the kinetic energy that the held neighbours would have as free masses, as a share of its own. It's stated from 4%, where the band is less sure, and the band is left out from 8%, or from 30% for a ligand's own motion. Some that are given still lie among the slab's own phonons, and would mix with them.", "assignments": "Our code makes the assignments, by each bond's share of the potential energy and the bends' kinetic energies. Shares are rough for bends, and for bonds in a ring or a bridge, so a name with a share under half is unsure too. “On” lists a group's bonded neighbours, and a dash says nothing of a bond's order. Symmetric and antisymmetric compare a bridge's bonds to like atoms, and otherwise the like bonds of the atom that is named first. A force constant is the Cartesian one between the bond's two atoms, along the bond, and not a valence one.", "intensities": "An intensity is the usual double-harmonic one, per mole of cells, for only the named directions of the field. The normal one is from the slope of the whole cell's dipole, so it includes the slab's screening, and is that for a field in the vacuum. That slope is found from the forces in fields of ±0.1 V/Å. The in-plane one sums both directions, from PBEsol's Born charges by perturbation theory, with no dipole correction. These are rough on so few k-points, and what their sum misses zero by is taken off the slab's own heavy atoms. "}, "known_errors": ["Against 31 measured bands of groups on semiconductors, r²SCAN+rVV10's wavenumbers (with anharmonicity for stretches of H, and otherwise harmonic) are a median 0.6% off, or 12 cm⁻¹, with 12 too high. 30 are within 6%, and the worst is 7% off. Of 23 differences of 20 cm⁻¹ or more between like bands, 23 have the right sign, and their median error is 30%. That passed our marks, which were a median of 2.5%, nine in ten within 6%, four signs in five, and differences to 50%.", "Intensities weren't checked on surfaces. In 21 measured bands of 8 small gases, r²SCAN+rVV10's are a median 18% off, and lie between 0.7 and 1.6 times the measured ones, which are themselves unsure by 10 to 20%.", "On 10 structures, letting one more shell of atoms move moved the bands above 1200 cm⁻¹ by a median of under 0.1% (at most 0.9%), and moved or split the lower ones by a median 0.7% (at most 7.4%). The former's intensities of over 10 km/mol changed by a median of under 1% (at most 87%).", "On 10 structures, a cutoff of 800 eV with finer grids (or on a metal a finer k-mesh and semicore shells) moved the bands above 1200 cm⁻¹ by a median 0.4% (at most 0.9%), and moved or split the lower ones by a median 0.2% (at most 2.1%). The former's intensities of over 10 km/mol changed by a median 3% (at most 25%).", "Wavenumbers are unscaled, and are for this one structure at rest, with its periodic images moving in phase. Overtones, Fermi resonances, line widths, temperature, other conformers and sites, and coupling to groups that are held are all left out."], "after_the_step": {"moving_atoms": "Ga₇HfN₂Cl₄", "modes_given": "8 of 42", "bands": [{"assignment": "antisymmetric Ga–N stretch of N on three Ga and Hf", "at": "N93 N95", "share_percent": 51, "mixed_with": "symmetric Hf–N stretch of N on three Ga and Hf (42%)", "modes": 1, "harmonic_per_cm": {"r²SCAN+rVV10": 711, "rev-vdW-DF2": 689, "PBEsol": 689}, "normal_intensity_km_per_mol": {"r²SCAN+rVV10": 28, "rev-vdW-DF2": 26, "PBEsol": 26}, "in_plane_intensity_km_per_mol": {"PBEsol": 350}, "bond_Å": {"r²SCAN+rVV10": 1.994, "rev-vdW-DF2": 2.001, "PBEsol": 1.995}, "force_constant_eV_per_Å2": 5.4}, {"assignment": "antisymmetric Ga–N stretch of N on three Ga and Hf", "at": "N95", "share_percent": 35, "mixed_with": "motion of the slab's own bonds (25%); Ga–N stretch of N on three Ga and Hf (16%)", "modes": 2, "harmonic_per_cm": {"r²SCAN+rVV10": 622, "rev-vdW-DF2": 600, "PBEsol": 602}, "range_per_cm": [613, 638], "normal_intensity_km_per_mol": {"r²SCAN+rVV10": 5.8, "rev-vdW-DF2": 4.1, "PBEsol": 4.8}, "in_plane_intensity_km_per_mol": {"PBEsol": 1800}, "bond_Å": {"r²SCAN+rVV10": 1.972, "rev-vdW-DF2": 1.979, "PBEsol": 1.971}, "force_constant_eV_per_Å2": 6.8}, {"assignment": "antisymmetric Ga–N stretch of N on three Ga and Hf", "at": "N93 N95", "coupling_percent": 4, "modes": 1, "harmonic_per_cm": {"r²SCAN+rVV10": 556, "rev-vdW-DF2": 536, "PBEsol": 537}, "normal_intensity_km_per_mol": {"r²SCAN+rVV10": 7.0, "rev-vdW-DF2": 5.7, "PBEsol": 5.8}, "in_plane_intensity_km_per_mol": {"PBEsol": 1000}, "bond_Å": {"r²SCAN+rVV10": 1.996, "rev-vdW-DF2": 2.003, "PBEsol": 1.996}, "force_constant_eV_per_Å2": 5.1}, {"assignment": "Ga–N stretch of N on three Ga and Hf", "at": "N93 N95", "share_percent": 80, "mixed_with": "symmetric Hf–N stretch of N on three Ga and Hf (17%)", "modes": 1, "harmonic_per_cm": {"r²SCAN+rVV10": 525, "rev-vdW-DF2": 504, "PBEsol": 504}, "normal_intensity_km_per_mol": {"r²SCAN+rVV10": 34, "rev-vdW-DF2": 28, "PBEsol": 28}, "in_plane_intensity_km_per_mol": {"PBEsol": 29}, "bond_Å": {"r²SCAN+rVV10": 1.979, "rev-vdW-DF2": 1.987, "PBEsol": 1.981}, "force_constant_eV_per_Å2": 6.7}, {"assignment": "Ga–N stretch of N on three Ga and Hf", "at": "N93", "share_percent": 54, "mixed_with": "antisymmetric Hf–N stretch of N on three Ga and Hf (25%); symmetric Ga–N stretch of N on three Ga and Hf (20%)", "modes": 1, "harmonic_per_cm": {"r²SCAN+rVV10": 457, "rev-vdW-DF2": 437, "PBEsol": 436}, "normal_intensity_km_per_mol": {"r²SCAN+rVV10": 0.9, "rev-vdW-DF2": 0.9, "PBEsol": 1.2}, "in_plane_intensity_km_per_mol": {"PBEsol": 30}, "bond_Å": {"r²SCAN+rVV10": 2.006, "rev-vdW-DF2": 2.015, "PBEsol": 2.011}, "force_constant_eV_per_Å2": 5.6}, {"assignment": "Hf–Cl stretch of Cl on Hf", "at": "Cl101", "share_percent": 76, "coupling_percent": 6, "modes": 1, "harmonic_per_cm": {"r²SCAN+rVV10": 397, "rev-vdW-DF2": 385, "PBEsol": 394}, "normal_intensity_km_per_mol": {"r²SCAN+rVV10": 24, "rev-vdW-DF2": 19, "PBEsol": 22}, "in_plane_intensity_km_per_mol": {"PBEsol": 16}, "bond_Å": {"r²SCAN+rVV10": 2.307, "rev-vdW-DF2": 2.315, "PBEsol": 2.3}, "force_constant_eV_per_Å2": 15.6}, {"assignment": "Ga–Cl stretch of Cl on Ga", "at": "Cl98", "share_percent": 78, "coupling_percent": 6, "modes": 1, "harmonic_per_cm": {"r²SCAN+rVV10": 375, "rev-vdW-DF2": 359, "PBEsol": 370}, "normal_intensity_km_per_mol": {"r²SCAN+rVV10": 1.5, "rev-vdW-DF2": 2.7, "PBEsol": 1.8}, "in_plane_intensity_km_per_mol": {"PBEsol": 27}, "bond_Å": {"r²SCAN+rVV10": 2.192, "rev-vdW-DF2": 2.209, "PBEsol": 2.185}, "force_constant_eV_per_Å2": 9.8}], "agreement": "rev-vdW-DF2's wavenumbers lie a mean 3.7% below r²SCAN+rVV10's, and it agrees on the order of 16 of 16 pairs of bands 20 to 200 cm⁻¹ apart. PBEsol's wavenumbers lie a mean 2.9% below r²SCAN+rVV10's, and it agrees on the order of 16 of 16 pairs of bands 20 to 200 cm⁻¹ apart.", "positions_Å": "Ga73 -2.49 4.52 13.14; Ga76 -8.07 1.54 13.11; Ga78 -5.24 3.06 12.74; Ga87 -5.44 0.11 13.64; Ga88 -7.98 4.68 13.84; Ga89 -2.59 1.55 13.94; Ga90 -5.16 6.19 13.83; N93 -6.26 1.80 13.93; N95 -3.72 3.17 13.97; Hf97 -5.27 2.98 15.41; Cl98 -1.75 1.41 15.97; Cl99 -4.69 5.36 16.04; Cl100 -7.59 3.80 16.01; Cl101 -4.96 1.40 17.05"}, "notes": ["No bands were calculated before the step, where the reacting site has only bare atoms."], "run_times": ["r²SCAN+rVV10 relaxation in VASP, after a rough warm-up in PBEsol (101 atoms): 1,822 s on 32 vCPUs (AMD EPYC).", "r²SCAN+rVV10 force constants and dipole derivatives by finite differences in VASP, after a rough warm-up in PBEsol, 4 runs (101 atoms): 3,895 to 6,447 s each on 32 vCPUs (AMD EPYC).", "r²SCAN+rVV10 forces in two fields along the normal in VASP, after a rough warm-up in PBEsol (101 atoms): 1,237 s on 32 vCPUs (AMD EPYC).", "rev-vdW-DF2 relaxation in VASP, after a rough warm-up in PBEsol (101 atoms): 1,339 s on 16 vCPUs (AMD EPYC).", "rev-vdW-DF2 force constants and dipole derivatives by finite differences in VASP, after a rough warm-up in PBEsol, 2 runs (101 atoms): 10,592 to 11,406 s each on 16 vCPUs (AMD EPYC).", "rev-vdW-DF2 forces in two fields along the normal in VASP, after a rough warm-up in PBEsol (101 atoms): 884 s on 16 vCPUs (Intel Xeon).", "PBEsol relaxation in VASP, after a rough warm-up in PBEsol (101 atoms): 1,336 s on 16 vCPUs (AMD EPYC).", "PBEsol force constants and dipole derivatives by finite differences in VASP, after a rough warm-up in PBEsol, 2 runs (101 atoms): 5,109 to 8,639 s each on 16 vCPUs (AMD EPYC, Intel Xeon).", "PBEsol Born charges by perturbation theory in VASP, after a rough warm-up in PBEsol (101 atoms): 38,149 s on 16 vCPUs (AMD EPYC).", "PBEsol forces in two fields along the normal in VASP, after a rough warm-up in PBEsol (101 atoms): 856 s on 16 vCPUs (AMD EPYC)."]}